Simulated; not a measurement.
{"subject": "Diffusion of Zr along the coincidence interface of Cu(111) with N-terminated wurtzite AlN(000-1)", "series": ["Solutes and the host's own atoms diffusing along the coincidence interface of Cu(111) with N-terminated wurtzite AlN(000-1), in which the moving element changes", "Diffusion of Zr along interfaces of Cu (fcc), in which the liner or cap changes"], "method": "Plane-wave PAW r²SCAN, at a cutoff of 510 eV, with no spin–orbit coupling, zero-point energy, tunnelling or entropy. The periodic cell has 160 sites and one defect, 9.1 Å from its images. Its size is fixed, as are the atoms at its second interface, 14.5 Å away through the Cu and 10.2 Å on the other side. The perfect crystal's cell has 108 sites, and meshes that are about as dense. A learned potential proposed the defect's forms and the hops between them, some of several atoms at once, from 4.5 Å into the Cu, where heights are negative, to 1.0 Å beyond the interface. The guest wasn't tried on the sites of the AlN or inside that, where it may lie lower. An optimiser of ours then relaxed on r²SCAN's forces the forms that might be lowest, and the forms and saddles of the lowest routes, aiming at 0.03 eV/Å, on 6 k-points and with a Gaussian smearing of 0.25 eV. Those runs had no spin. It passed by those of the host's hops that the potential, corrected by the case's DFT results, put about 0.3 eV or more under their route's top. For some lesser hop it found only a path that stays under the route's top, and no saddle. Hops in which atoms pass from site to site in a ring round the cell were left out. Each relaxed hop was traced from end to end, in steps that move no atom by more than about 1 Å, so a short one may have no points but its ends and its top. No frequencies were calculated. Each energy is a single point on 34 k-points, with a search for lower electronic states, extrapolated from a smearing of 0.15 eV. There the program solves a few k-points and interpolates to the rest, and the search's trials take a coarser mesh. The other methods are such single points on r²SCAN's deciding structures, on 34 k-points, scaled to their own volume of Cu: PBEsol (480 eV, lengths × 0.9964) and RPBE (480 eV, lengths × 1.0269). Lengths, charges and moments are r²SCAN's. A route is a chain of hops that carries Zr on without end, at least partly along the named direction, and its migration barrier is its highest point over that defect's lowest form. A guest and its vacancy or extra atom travel together, within about half the cell's width, so routes on which they part are left out. Each activation energy counts from the lowest state in its own cell, so where the interface binds the mover it can have a higher one than the crystal and still carry more. An activation energy adds the cost of forming that defect from the lowest state of Zr in the same cell, with the host's atoms taken from or given to the perfect crystal.", "known_errors": "In random cases without a gap, a second search, twice as hard and on another potential, changed the easiest direction's value by 0.03 eV on average (2% of the mean value), and by over 0.1 eV in 4 of 32, and the other direction's by 0.02 eV on average (1% of the mean value), and by over 0.1 eV in 3 of 32. In tests, mostly of metals' grain boundaries, a new search in a cell of about twice the area changed the easiest direction's value by 0.15 eV on average (8% of the mean value), and by over 0.1 eV in 7 of 12, and the other direction's by 0.13 eV on average (6% of the mean value), and by over 0.1 eV in 3 of 11. One ordered boundary or interface at 0 K isn't a real one, which is more disordered and has many routes.", "lab_check": "This sort missed its lab check, of activation energies along wires' interfaces. Differences between liners or caps were off by 0.39 eV, or 128% of their measured size. Real liners and caps are often amorphous, and ours are crystals.", "clean_interface": {"method": "r²SCAN", "surface_cells_of_wire_and_partner": [13, 9], "angle_between_their_shortest_lattice_vectors_deg": 13.9, "wire_strain_percent": 0, "partner_principal_strains_percent": [-2.2, -2.2], "wire_thickness_A": 14.5, "partner_thickness_A": 10.3, "wire_atoms_in_a_full_layer": 13, "wire_atoms_added_at_the_interface": -3, "wires_outer_layers": [{"atoms": 10, "spacing_from_the_partners_first_layer_A": 1.85}], "pairs_across_the_interface": {"Cu-Al": {"shortest_A": 2.76, "within_3.04_A": {"pairs_per_nm2": 25.0, "mean_A": 2.9}}, "Cu-N": {"shortest_A": 1.92, "within_2.44_A": {"pairs_per_nm2": 16.7, "mean_A": 2.06}}}, "work_of_parting_one_layer_within_the_wire_J_m2": 3.4, "found_by": "learned potentials' searches over translations and the number of the wire's atoms, with the lowest forms relaxed in r²SCAN. The orientation and termination were chosen, and the interface was kept sharp."}, "doubts": ["Some of these results are doubtful; see the notes after them."], "in_the_perfect_crystal": [{"defect": "Zr on a site", "searched": {"PET-MAD": {"starts": 5, "forms": 1}, "r²SCAN": {"forms": 1}}, "forms": [{"form": "A", "Zr": {"neighbours_A": {"Cu": [2.63, 2.63, 2.63, 2.63, 2.63, 2.63, 2.63, 2.63, 2.63, 2.64, 2.64, 2.64]}, "next_atom_beyond_those_A": 3.56, "Voronoi_volume_A3": 12.9, "from_the_nearest_Cu_site_A": 0.0, "Bader_charge_e": 1.51}, "over_the_lowest_form_eV": {"r²SCAN": 0.0}}], "lowest_form_over_the_lowest_state_of_Zr_here_eV": {"r²SCAN": 0.0, "PBEsol": 0.0, "RPBE": 0.0}}, {"defect": "Zr in place of Cu, with one Cu vacancy", "searched": {"PET-MAD": {"starts": 20, "forms": 6, "paths": 9}, "r²SCAN": {"forms": 2, "paths": 2}}, "forms": [{"form": "A", "Zr": {"neighbours_A": {"Cu": [2.57, 2.57, 2.57, 2.57, 2.64, 2.64, 2.74, 2.74, 2.74, 2.74, 2.83]}, "next_atom_beyond_those_A": 3.25, "Voronoi_volume_A3": 14.6, "from_the_nearest_Cu_site_A": 0.35, "Bader_charge_e": 1.55}, "emptiest_Cu_site_before_it_was_emptied": {"neighbours_A": {"Cu": [2.53, 2.53, 2.53, 2.53, 2.53, 2.53, 2.53, 2.53, 2.53, 2.53, 2.53, 2.53]}, "next_atom_beyond_those_A": 3.58, "Voronoi_volume_A3": 11.4}, "nearest_atom_to_that_site_now_A": 2.18, "Zr_to_that_A": 2.18, "over_the_lowest_form_eV": {"r²SCAN": 0.0}}, {"form": "B", "Zr": {"neighbours_A": {"Cu": [2.62, 2.63, 2.63, 2.63, 2.63, 2.63, 2.63, 2.64, 2.64, 2.64, 2.65, 2.65]}, "next_atom_beyond_those_A": 3.54, "Voronoi_volume_A3": 12.9, "from_the_nearest_Cu_site_A": 0.03, "Bader_charge_e": 1.51}, "emptiest_Cu_site_before_it_was_emptied": {"neighbours_A": {"Cu": [2.53, 2.53, 2.53, 2.53, 2.53, 2.53, 2.53, 2.53, 2.53, 2.53, 2.53, 2.53]}, "next_atom_beyond_those_A": 3.58, "Voronoi_volume_A3": 11.4}, "nearest_atom_to_that_site_now_A": 2.42, "Zr_to_that_A": 4.36, "over_the_lowest_form_eV": {"r²SCAN": 0.24}}], "lowest_form_over_the_lowest_state_of_Zr_here_eV": {"r²SCAN": 0.86, "PBEsol": 0.96, "RPBE": 0.81}, "main_hops": [{"hop": 1, "between_forms": ["A", "A"], "atoms_that_move_A": [["Zr", 1.84]], "Zr_at_the_top": {"neighbours_A": {"Cu": [2.49, 2.49, 2.5, 2.5, 2.8, 2.81, 2.81, 2.81]}, "next_atom_beyond_those_A": 3.27, "Voronoi_volume_A3": 15.7, "Bader_charge_e": 1.59}, "top_over_its_two_ends_eV": {"r²SCAN": [0.28, 0.28]}, "top_over_the_lowest_form_eV": {"r²SCAN": 0.28}}, {"hop": 2, "between_forms": ["A", "B"], "atoms_that_move_A": [["Cu", 2.4]], "Cu_at_the_top": {"neighbours_A": {"Cu": [2.33, 2.34, 2.35, 2.35]}, "next_atom_beyond_those_A": 2.7, "Voronoi_volume_A3": 14.4, "Bader_charge_e": -0.0}, "top_over_its_two_ends_eV": {"r²SCAN": [0.7, 0.45]}, "top_over_the_lowest_form_eV": {"r²SCAN": 0.7}}], "lowest_route_in_any_direction": {"hops_in_a_repeat": 7, "repeat_A": 2.53, "highest_hop": 2, "migration_barrier_eV": {"r²SCAN": 0.7, "PBEsol": 0.71, "RPBE": 0.58}}}, {"defect": "Zr as an interstitial, or on a site beside an interstitial Cu atom", "not_calculated": "The learned potential put this defect's forms, and any routes that it found, over 1 eV above another's."}], "at_the_interface": [{"defect": "Zr on a site", "searched": {"PET-MAD": {"starts": 25, "forms": 9}, "r²SCAN": {"forms": 2}}, "forms": [{"form": "A", "Zr": {"height_A": -0.6, "neighbours_A": {"N": [2.22, 2.22, 2.22], "Cu": [2.62, 2.62, 2.62, 2.79, 2.79, 2.79], "Al": [2.83, 2.84, 2.84]}, "next_atom_beyond_those_A": 3.72, "Voronoi_volume_A3": 13.7, "from_the_nearest_Cu_site_A": 0.2}, "over_the_lowest_form_eV": {"r²SCAN": 0.0}}]}, {"defect": "Zr in place of Cu, with one Cu vacancy", "searched": {"PET-MAD": {"starts": 192, "forms": 147, "paths": 206}, "r²SCAN": {"forms": 20, "paths": 11, "further_tops_looked_at": 12}}, "forms": [{"form": "A", "Zr": {"height_A": -0.57, "neighbours_A": {"N": [2.08, 2.24, 2.26]}, "next_atom_beyond_those_A": 2.68, "Voronoi_volume_A3": 14.9, "from_the_nearest_Cu_site_A": 0.32}, "emptiest_Cu_site_before_it_was_emptied": {"height_A": -0.92, "neighbours_A": {"N": [1.98]}, "next_atom_beyond_those_A": 2.42, "Voronoi_volume_A3": 12.8}, "nearest_atom_to_that_site_now_A": 2.04, "Zr_to_that_A": 2.25, "over_the_lowest_form_eV": {"r²SCAN": 0.0}}, {"form": "B", "Zr": {"height_A": -0.59, "neighbours_A": {"N": [2.09, 2.21, 2.33]}, "next_atom_beyond_those_A": 2.67, "Voronoi_volume_A3": 14.6, "from_the_nearest_Cu_site_A": 1.55}, "emptiest_Cu_site_before_it_was_emptied": {"height_A": -0.96, "neighbours_A": {"N": [1.92]}, "next_atom_beyond_those_A": 2.39, "Voronoi_volume_A3": 14.1}, "nearest_atom_to_that_site_now_A": 1.55, "Zr_to_that_A": 1.55, "host_atoms_well_off_their_sites": 2, "over_the_lowest_form_eV": {"r²SCAN": 0.26}}, {"form": "C", "Zr": {"height_A": -0.57, "neighbours_A": {"N": [2.08, 2.21, 2.34]}, "next_atom_beyond_those_A": 2.63, "Voronoi_volume_A3": 14.4, "from_the_nearest_Cu_site_A": 1.54}, "emptiest_Cu_site_before_it_was_emptied": {"height_A": -0.92, "neighbours_A": {"N": [1.98]}, "next_atom_beyond_those_A": 2.42, "Voronoi_volume_A3": 12.8}, "nearest_atom_to_that_site_now_A": 1.82, "Zr_to_that_A": 2.35, "over_the_lowest_form_eV": {"r²SCAN": 0.34}}, {"form": "D", "Zr": {"height_A": -0.71, "neighbours_A": {"N": [2.11, 2.28]}, "next_atom_beyond_those_A": 2.53, "Voronoi_volume_A3": 16.0, "from_the_nearest_Cu_site_A": 1.56}, "emptiest_Cu_site_before_it_was_emptied": {"height_A": -0.8, "neighbours_A": {"N": [2.41, 2.41, 2.41], "Cu": [2.44, 2.44, 2.44, 2.55, 2.55, 2.55], "Al": [2.88, 2.88, 2.88]}, "next_atom_beyond_those_A": 3.63, "Voronoi_volume_A3": 13.0}, "nearest_atom_to_that_site_now_A": 2.01, "Zr_to_that_A": 2.01, "host_atoms_well_off_their_sites": 1, "over_the_lowest_form_eV": {"r²SCAN": 0.72}}, {"form": "E", "Zr": {"height_A": -0.58, "neighbours_A": {"N": [2.1, 2.24, 2.27]}, "next_atom_beyond_those_A": 2.63, "Voronoi_volume_A3": 15.2, "from_the_nearest_Cu_site_A": 1.58}, "emptiest_Cu_site_before_it_was_emptied": {"height_A": -0.96, "neighbours_A": {"N": [1.92]}, "next_atom_beyond_those_A": 2.39, "Voronoi_volume_A3": 14.1}, "nearest_atom_to_that_site_now_A": 1.94, "Zr_to_that_A": 3.44, "host_atoms_well_off_their_sites": 2, "over_the_lowest_form_eV": {"r²SCAN": 1.56}}], "lowest_form_over_the_lowest_state_of_Zr_here_eV": {"RPBE": 0.0}, "main_hops": [{"hop": 1, "between_forms": ["D", "C"], "atoms_that_move_A": [["Cu", 1.69], ["Zr", 1.55], ["Cu", 1.51]], "Zr_at_the_top": {"height_A": -0.73, "neighbours_A": {"N": [2.07, 2.32]}, "next_atom_beyond_those_A": 2.57, "Voronoi_volume_A3": 15.9}, "top_over_its_two_ends_eV": {"r²SCAN": [0.11, 0.49]}, "top_over_the_lowest_form_eV": {"r²SCAN": 0.83}}, {"hop": 2, "between_forms": ["one that isn't listed", "one that isn't listed"], "atoms_that_move_A": [["Cu", 2.46]], "Cu_at_the_top": {"height_A": -2.89, "neighbours_A": {"Cu": [2.28, 2.38, 2.44, 2.45, 2.68, 2.7, 2.7, 2.73], "Zr": [2.71]}, "next_atom_beyond_those_A": 3.15, "Voronoi_volume_A3": 14.1}, "top_over_the_lowest_form_eV": {"r²SCAN": 1.82}}, {"hop": 3, "between_forms": ["one that isn't listed", "one that isn't listed"], "atoms_that_move_A": [["Cu", 2.35], ["Cu", 2.28]], "Cu_at_the_top": {"height_A": -2.95, "neighbours_A": {"Cu": [2.31, 2.38, 2.39, 2.43, 2.57, 2.77, 2.82], "Zr": [2.69]}, "next_atom_beyond_those_A": 3.01, "Voronoi_volume_A3": 14.2}, "top_over_the_lowest_form_eV": {"r²SCAN": 1.83}}, {"hop": 4, "between_forms": ["B", "E"], "atoms_that_move_A": [["Cu", 3.11], ["Cu", 1.49], ["Cu", 1.4], ["Cu", 1.08]], "Cu_at_the_top": {"height_A": -0.78, "neighbours_A": {"N": [2.12, 2.57, 2.61], "Cu": [2.33, 2.48], "Zr": [2.69], "Al": [2.73]}, "next_atom_beyond_those_A": 2.83, "Voronoi_volume_A3": 15.3}, "top_over_its_two_ends_eV": {"r²SCAN": [1.57, 0.28]}, "top_over_the_lowest_form_eV": {"r²SCAN": 1.84}}], "lowest_route_along_[-101]": {"highest_hop": 4, "migration_barrier_eV": {"r²SCAN": 1.84, "PBEsol": 1.8, "RPBE": 1.87}}, "lowest_route_along_[1-21]": {"highest_hop": 4, "migration_barrier_eV": {"r²SCAN": 1.84, "PBEsol": 1.8, "RPBE": 1.87}}}, {"defect": "Zr as an interstitial, or on a site beside an interstitial Cu atom", "searched": {"PET-MAD": {"starts": 205, "forms": 114, "paths": 837}, "r²SCAN": {"forms": 21, "paths": 17, "further_tops_looked_at": 34}}, "forms": [{"form": "A", "Zr": {"height_A": -0.69, "neighbours_A": {"N": [2.25, 2.26, 2.26], "Cu": [2.72, 2.72, 2.72, 2.79, 2.79, 2.8], "Al": [2.88, 2.88, 2.88]}, "next_atom_beyond_those_A": 3.65, "Voronoi_volume_A3": 14.8, "from_the_nearest_Cu_site_A": 0.11}, "Cu_atom_farthest_off_a_site": {"height_A": -0.97, "neighbours_A": {"Cu": [2.4, 2.4, 2.41, 2.5, 2.5, 2.5, 2.68, 2.68, 2.68], "N": [2.59, 2.59, 2.6], "Al": [3.02, 3.02, 3.03]}, "next_atom_beyond_those_A": 3.58, "Voronoi_volume_A3": 11.6, "from_the_nearest_Cu_site_A": 1.57}, "Zr_to_that_A": 5.27, "host_atoms_well_off_their_sites": 7, "over_the_lowest_form_eV": {"r²SCAN": 0.0}}, {"form": "B", "Zr": {"height_A": -0.65, "neighbours_A": {"N": [2.19, 2.27, 2.28]}, "next_atom_beyond_those_A": 2.58, "Voronoi_volume_A3": 14.6, "from_the_nearest_Cu_site_A": 0.9}, "Cu_atom_farthest_off_a_site": {"height_A": -0.93, "neighbours_A": {"N": [2.12, 2.72], "Cu": [2.4, 2.4, 2.4, 2.49, 2.51, 2.52, 2.61, 2.64], "Al": [2.7]}, "next_atom_beyond_those_A": 3.13, "Voronoi_volume_A3": 11.6, "from_the_nearest_Cu_site_A": 1.85}, "Zr_to_that_A": 4.01, "host_atoms_well_off_their_sites": 1, "over_the_lowest_form_eV": {"r²SCAN": 0.58}}, {"form": "C", "Zr": {"height_A": -0.61, "neighbours_A": {"N": [2.13, 2.3, 2.4], "Cu": [2.58, 2.66, 2.67, 2.76], "Al": [2.77]}, "next_atom_beyond_those_A": 2.77, "Voronoi_volume_A3": 13.0, "from_the_nearest_Cu_site_A": 0.3}, "Cu_atom_farthest_off_a_site": {"height_A": -1.01, "neighbours_A": {"Cu": [2.32, 2.42, 2.43, 2.47, 2.53, 2.54, 2.79], "N": [2.35, 2.65], "Zr": [2.66], "Al": [2.88]}, "next_atom_beyond_those_A": 3.02, "Voronoi_volume_A3": 12.4, "from_the_nearest_Cu_site_A": 1.41}, "Zr_to_that_A": 2.66, "host_atoms_well_off_their_sites": 5, "over_the_lowest_form_eV": {"r²SCAN": 1.05}}], "lowest_form_over_the_lowest_state_of_Zr_here_eV": {"r²SCAN": 0.0, "PBEsol": 0.0}, "main_hops": [{"hop": 1, "between_forms": ["one that isn't listed", "one that isn't listed"], "atoms_that_move_A": [["Cu", 2.91]], "Cu_at_the_top": {"height_A": -0.92, "neighbours_A": {"N": [2.15], "Cu": [2.26, 2.26, 2.34]}, "next_atom_beyond_those_A": 2.61, "Voronoi_volume_A3": 13.9}, "top_over_the_lowest_form_eV": {"r²SCAN": 1.68}}, {"hop": 2, "between_forms": ["one that isn't listed", "one that isn't listed"], "atoms_that_move_A": [["Zr", 1.68], ["Cu", 1.6], ["Cu", 1.12], ["Cu", 1.04], ["Cu", 0.9], ["Cu", 0.86]], "Zr_at_the_top": {"height_A": -0.81, "neighbours_A": {"N": [2.04]}, "next_atom_beyond_those_A": 2.6, "Voronoi_volume_A3": 14.2}, "top_over_the_lowest_form_eV": {"r²SCAN": 1.75}}, {"hop": 3, "between_forms": ["C", "B"], "atoms_that_move_A": [["Zr", 2.69], ["Cu", 2.15], ["Cu", 1.61], ["Cu", 1.33]], "Zr_at_the_top": {"height_A": -0.78, "neighbours_A": {"N": [2.22, 2.3]}, "next_atom_beyond_those_A": 2.54, "Voronoi_volume_A3": 13.6}, "top_over_its_two_ends_eV": {"r²SCAN": [0.7, 1.18]}, "top_over_the_lowest_form_eV": {"r²SCAN": 1.75}}], "lowest_route_along_[-101]": {"highest_hop": 3, "migration_barrier_eV": {"r²SCAN": 1.75, "PBEsol": 1.85, "RPBE": 1.48}}, "lowest_route_along_[1-21]": {"highest_hop": 3, "migration_barrier_eV": {"r²SCAN": 1.75, "PBEsol": 1.85, "RPBE": 1.48}}}], "result": {"in the perfect crystal": {"carried_in_r²SCAN_by": "Zr in place of Cu, with one Cu vacancy", "activation_energy_eV": {"r²SCAN": 1.55, "PBEsol": 1.67, "RPBE": 1.39}}, "along [-101]": {"carried_in_r²SCAN_by": "Zr as an interstitial, or on a site beside an interstitial Cu atom", "activation_energy_eV": {"r²SCAN": 1.75, "PBEsol": 1.85, "RPBE": 1.74}}, "along [1-21]": {"carried_in_r²SCAN_by": "Zr as an interstitial, or on a site beside an interstitial Cu atom", "activation_energy_eV": {"r²SCAN": 1.75, "PBEsol": 1.85, "RPBE": 1.74}}, "segregation_energy_eV_negative_if_bound": {"r²SCAN": -2.82, "PBEsol": -2.94, "RPBE": -2.44}, "easiest_top_over_the_lowest_state_in_the_perfect_crystal_eV": {"r²SCAN": -1.07, "PBEsol": -1.09, "RPBE": -0.7}, "easiest_direction_less_the_perfect_crystal_eV": {"r²SCAN": 0.2, "PBEsol": 0.18, "RPBE": 0.36}, "agreement": "The methods agree on the sign. In r²SCAN, PBEsol and RPBE the activation energy is higher along the interface. They span 0.18 eV, or 50% of the largest.", "with_the_segregation_energy_counted": {"about": "That difference plus the segregation energy is the change in the activation energy of the flux of Zr, while it's dilute and in equilibrium with the perfect crystal. A strongly bound one soon fills its sites, and then gains less.", "easiest_direction_less_the_perfect_crystal_eV": {"r²SCAN": -2.62, "PBEsol": -2.76, "RPBE": -2.08}, "agreement": "The methods agree on the sign. In r²SCAN, PBEsol and RPBE that flux has a lower activation energy along the interface. They span 0.68 eV, or 25% of the largest."}, "log10_rates": {"about": "The common logarithm of (kT/h) exp(−E/kT), per second, with that activation energy as E. The prefactor is assumed, and entropies and correlation are left out, so it may be off by a few powers of ten.", "at_100_C": {"easiest direction": {"r²SCAN": -10.7, "PBEsol": -12.1, "RPBE": -10.6, "spread": 1.5}, "perfect crystal": {"r²SCAN": -8.0, "PBEsol": -9.7, "RPBE": -5.9, "spread": 3.8}}, "at_400_C": {"easiest direction": {"r²SCAN": 0.0, "PBEsol": -0.7, "RPBE": 0.1, "spread": 0.8}, "perfect crystal": {"r²SCAN": 1.5, "PBEsol": 0.6, "RPBE": 2.7, "spread": 2.1}}}}, "structures": {"of": "Zr as an interstitial, or on a site beside an interstitial Cu atom, at the interface, relaxed in r²SCAN", "cell_A": [[8.849, 2.1896, 0.0], [-6.3207, 6.5687, 0.0], [0.0, 0.0, 24.7168]], "interface_at_z_A": 12.36, "symbols": "N N N N N N N N N Al Al Al Al Al Al Al Al Al Cu Cu Cu Cu Cu Cu Cu Cu Cu Cu Cu Cu Cu N N N N N N N N N Al Al Al Al Al Al Al Al Al N N N N N N N N N Al Al Al Al Al Al Al Al Al N N N N N N N N N Al Al Al Al Al Al Al Al Al Cu Cu Cu Cu Cu Cu Cu Cu Cu Cu Cu Cu Cu Cu Cu Cu Cu Cu Cu Cu Cu Cu Cu Cu Cu Cu Cu Cu Cu Cu Cu Cu Cu Cu Cu Cu Cu Cu Cu Cu Cu Cu Cu Cu Cu Cu Cu Cu Cu Cu Cu Cu Cu Cu Cu Cu Cu Cu Cu Cu Cu Cu Cu Cu Cu Cu Cu Cu Cu Cu Cu Cu Cu Cu Cu Zr", "lowest_form_A": [[-2.94, 5.58, 20.79], [-0.85, 3.39, 20.79], [-0.0, 6.32, 20.79], [1.27, 1.2, 20.8], [2.1, 4.13, 20.8], [2.95, 7.04, 20.79], [4.22, 1.95, 20.8], [5.05, 4.87, 20.79], [7.16, 2.67, 20.79], [-3.35, 7.28, 21.42], [-1.26, 5.09, 21.43], [-0.41, 8.02, 21.44], [0.83, 2.9, 21.42], [1.68, 5.84, 21.44], [2.53, 8.74, 21.44], [3.79, 3.66, 21.42], [-4.21, 4.38, 21.43], [6.73, 4.37, 21.43], [5.06, 5.32, 23.73], [-5.07, 5.36, 23.77], [-0.0, 0.98, 23.82], [-1.25, 3.17, 23.73], [-2.55, 5.35, 23.73], [2.51, 0.97, 23.88], [1.28, 3.16, 23.88], [0.02, 5.35, 23.77], [-1.28, 7.52, 23.82], [3.79, 3.14, 23.88], [2.55, 5.34, 23.82], [1.26, 7.53, 23.75], [6.32, 3.14, 23.77], [-3.35, 7.28, 13.29], [-1.27, 5.09, 13.36], [-0.35, 8.03, 13.17], [0.83, 2.89, 13.29], [1.64, 5.88, 13.17], [8.82, 2.11, 13.17], [3.78, 3.66, 13.29], [-4.21, 4.37, 13.36], [6.74, 4.38, 13.36], [-2.95, 5.58, 13.9], [-0.85, 3.4, 13.9], [-0.06, 6.29, 13.91], [1.27, 1.18, 13.84], [2.08, 4.13, 13.84], [2.99, 7.01, 13.92], [4.23, 1.95, 13.84], [5.06, 4.86, 13.9], [7.17, 2.72, 13.91], [-2.95, 5.59, 15.8], [-0.84, 3.39, 15.8], [0.0, 6.33, 15.78], [1.26, 1.19, 15.75], [2.09, 4.14, 15.75], [2.94, 7.04, 15.78], [4.23, 1.94, 15.75], [5.05, 4.85, 15.8], [7.17, 2.66, 15.78], [-3.37, 7.29, 16.38], [-1.27, 5.1, 16.4], [-0.42, 8.02, 16.4], [0.84, 2.9, 16.38], [1.68, 5.82, 16.4], [2.53, 8.74, 16.4], [3.78, 3.64, 16.38], [4.64, 6.56, 16.4], [6.74, 4.37, 16.4], [-3.37, 7.3, 18.28], [-1.26, 5.1, 18.28], [-0.42, 8.02, 18.29], [0.85, 2.9, 18.27], [1.68, 5.83, 18.29], [2.53, 8.75, 18.29], [3.78, 3.64, 18.28], [4.63, 6.56, 18.28], [6.74, 4.36, 18.28], [-2.95, 5.59, 18.89], [-0.84, 3.39, 18.89], [-0.0, 6.32, 18.9], [1.27, 1.2, 18.9], [2.1, 4.12, 18.9], [2.95, 7.04, 18.9], [4.21, 1.94, 18.9], [5.05, 4.86, 18.89], [7.16, 2.67, 18.9], [6.33, 4.61, 1.11], [-3.8, 4.61, 1.11], [-5.07, 6.79, 1.17], [-0.01, 2.43, 1.16], [-1.27, 4.62, 1.11], [-2.53, 6.79, 1.16], [2.53, 2.42, 1.2], [1.26, 4.63, 1.17], [0.01, 6.8, 1.15], [5.07, 2.41, 1.17], [3.8, 4.62, 1.16], [2.52, 6.8, 1.15], [7.58, 2.41, 1.15], [-1.27, 1.69, 3.2], [-2.53, 3.88, 3.18], [-3.79, 6.06, 3.2], [1.26, 1.68, 3.21], [-0.01, 3.88, 3.2], [-1.26, 6.06, 3.2], [3.8, 1.69, 3.21], [2.52, 3.89, 3.21], [1.26, 6.07, 3.21], [6.32, 1.69, 3.21], [5.06, 3.89, 3.2], [3.79, 6.08, 3.2], [2.52, 8.26, 3.21], [-2.53, 5.33, 5.26], [2.54, 0.96, 5.24], [1.26, 3.14, 5.24], [-0.01, 5.33, 5.25], [-1.27, 7.52, 5.25], [3.78, 3.16, 5.24], [2.53, 5.34, 5.25], [1.26, 7.53, 5.25], [6.31, 3.15, 5.25], [5.06, 5.34, 5.26], [-5.05, 5.34, 5.25], [-0.01, 0.96, 5.25], [-1.27, 3.15, 5.26], [-1.28, 4.62, 7.33], [-2.54, 6.79, 7.32], [2.52, 2.42, 7.3], [1.25, 4.59, 7.28], [-0.02, 6.79, 7.28], [5.04, 2.43, 7.28], [3.79, 4.6, 7.32], [2.53, 6.78, 7.28], [7.59, 2.43, 7.28], [6.33, 4.61, 7.33], [-3.8, 4.59, 7.33], [-5.04, 6.8, 7.28], [-0.0, 2.42, 7.32], [-0.03, 3.92, 9.38], [-1.28, 6.14, 9.44], [3.8, 1.7, 9.36], [2.5, 3.87, 9.36], [1.23, 6.07, 9.28], [6.34, 1.7, 9.28], [5.11, 3.87, 9.38], [3.73, 6.01, 9.44], [2.53, 8.22, 9.28], [-1.2, 1.65, 9.44], [-2.53, 3.87, 9.44], [-3.83, 6.01, 9.38], [1.27, 1.66, 9.35], [1.35, 4.83, 11.33], [-1.28, 4.77, 11.42], [-2.76, 6.81, 11.41], [2.52, 2.42, 11.39], [3.89, 4.4, 11.41], [-1.12, 8.8, 11.33], [-3.94, 4.51, 11.42], [0.13, 2.61, 11.41], [6.47, 4.53, 11.42], [1.02, 0.2, 11.32], [1.26, 7.53, 11.67]], "top_of_the_easiest_route_A": [[-2.94, 5.58, 20.79], [-0.85, 3.39, 20.79], [-0.0, 6.32, 20.79], [1.27, 1.2, 20.8], [2.1, 4.13, 20.8], [2.95, 7.04, 20.79], [4.22, 1.95, 20.8], [5.05, 4.87, 20.79], [7.16, 2.67, 20.79], [-3.35, 7.28, 21.42], [-1.26, 5.09, 21.43], [-0.41, 8.02, 21.44], [0.83, 2.9, 21.42], [1.68, 5.84, 21.44], [2.53, 8.74, 21.44], [3.79, 3.66, 21.42], [-4.21, 4.38, 21.43], [6.73, 4.37, 21.43], [5.06, 5.32, 23.73], [-5.07, 5.36, 23.77], [-0.0, 0.98, 23.82], [-1.25, 3.17, 23.73], [-2.55, 5.35, 23.73], [2.51, 0.97, 23.88], [1.28, 3.16, 23.88], [0.02, 5.35, 23.77], [-1.28, 7.52, 23.82], [3.79, 3.14, 23.88], [2.55, 5.34, 23.82], [1.26, 7.53, 23.75], [6.32, 3.14, 23.77], [-3.44, 7.3, 13.25], [-1.33, 5.14, 13.26], [-0.52, 8.07, 13.33], [0.79, 2.96, 13.3], [1.65, 5.96, 13.22], [8.79, 2.16, 13.27], [3.72, 3.71, 13.3], [-4.37, 4.42, 13.26], [6.68, 4.42, 13.34], [-3.04, 5.61, 13.88], [-0.89, 3.42, 13.88], [-0.07, 6.37, 13.88], [1.2, 1.25, 13.84], [2.04, 4.2, 13.82], [2.86, 7.14, 14.12], [4.11, 1.99, 13.84], [4.98, 4.89, 13.88], [7.09, 2.7, 13.86], [-3.0, 5.61, 15.77], [-0.89, 3.43, 15.78], [-0.04, 6.34, 15.78], [1.21, 1.23, 15.76], [2.05, 4.18, 15.75], [2.9, 7.08, 15.91], [4.15, 1.97, 15.76], [5.0, 4.9, 15.78], [7.12, 2.69, 15.78], [-3.42, 7.32, 16.38], [-1.31, 5.13, 16.38], [-0.48, 8.06, 16.37], [0.81, 2.94, 16.37], [1.62, 5.84, 16.44], [2.47, 8.82, 16.44], [3.74, 3.67, 16.37], [4.61, 6.58, 16.44], [6.7, 4.4, 16.37], [-3.4, 7.3, 18.28], [-1.29, 5.12, 18.28], [-0.45, 8.04, 18.27], [0.82, 2.92, 18.27], [1.65, 5.84, 18.31], [2.5, 8.78, 18.31], [3.76, 3.66, 18.28], [4.62, 6.58, 18.31], [6.71, 4.39, 18.27], [-2.96, 5.6, 18.9], [-0.87, 3.41, 18.88], [-0.03, 6.34, 18.9], [1.25, 1.23, 18.9], [2.08, 4.14, 18.9], [2.93, 7.06, 18.9], [4.19, 1.96, 18.89], [5.03, 4.87, 18.89], [7.13, 2.68, 18.9], [6.38, 4.57, 1.11], [-3.75, 4.57, 1.1], [-5.02, 6.76, 1.16], [0.04, 2.39, 1.16], [-1.22, 4.58, 1.11], [-2.48, 6.76, 1.16], [2.58, 2.39, 1.2], [1.31, 4.59, 1.17], [0.06, 6.77, 1.14], [5.12, 2.38, 1.17], [3.85, 4.58, 1.16], [2.57, 6.77, 1.15], [7.63, 2.38, 1.14], [-1.18, 1.62, 3.19], [-2.44, 3.82, 3.17], [-3.7, 6.0, 3.18], [1.35, 1.62, 3.2], [0.08, 3.81, 3.19], [-1.17, 6.0, 3.19], [3.89, 1.62, 3.21], [2.62, 3.82, 3.21], [1.36, 6.01, 3.2], [6.41, 1.62, 3.21], [5.15, 3.82, 3.2], [3.89, 6.01, 3.18], [2.62, 8.19, 3.2], [-2.39, 5.25, 5.24], [2.68, 0.86, 5.25], [1.4, 3.04, 5.23], [0.14, 5.23, 5.23], [-1.13, 7.43, 5.26], [3.93, 3.05, 5.26], [2.67, 5.24, 5.24], [1.4, 7.42, 5.24], [6.44, 3.05, 5.25], [5.19, 5.25, 5.25], [-4.92, 5.24, 5.23], [0.13, 0.86, 5.23], [-1.14, 3.05, 5.23], [-1.09, 4.49, 7.28], [-2.35, 6.68, 7.34], [2.72, 2.28, 7.32], [1.45, 4.46, 7.24], [0.19, 6.66, 7.27], [5.23, 2.26, 7.35], [3.98, 4.45, 7.3], [2.74, 6.67, 7.28], [7.76, 2.3, 7.27], [6.48, 4.48, 7.29], [-3.61, 4.49, 7.3], [-4.86, 6.68, 7.26], [0.17, 2.29, 7.26], [0.2, 3.76, 9.29], [-1.03, 5.93, 9.34], [3.99, 1.53, 9.57], [2.68, 3.69, 9.37], [1.57, 5.89, 9.26], [6.66, 1.49, 9.37], [5.3, 3.63, 9.41], [4.08, 5.79, 9.37], [2.81, 8.13, 9.28], [-1.06, 1.56, 9.32], [-2.3, 3.7, 9.34], [-3.57, 5.88, 9.4], [1.42, 1.55, 9.32], [1.1, 2.9, 11.36], [-0.96, 4.31, 11.36], [-1.97, 6.51, 11.53], [3.91, 3.88, 11.38], [0.43, 6.25, 11.28], [-0.59, 8.56, 11.44], [-3.4, 4.38, 11.37], [-0.34, 0.55, 11.35], [6.58, 4.35, 11.39], [2.14, 0.61, 11.38], [2.93, 6.73, 11.58]]}, "notes_on_the_results": {"doubts": ["For Zr in place of Cu, with one Cu vacancy, at the interface: its highest hop along [-101] moves 4 atoms at once, by 7.1 Å in all, in a cell only 9.1 Å wide, so its barrier may depend on that width.", "For Zr in place of Cu, with one Cu vacancy, at the interface: its highest hop along [1-21] moves 4 atoms at once, by 7.1 Å in all, in a cell only 9.1 Å wide, so its barrier may depend on that width.", "For Zr as an interstitial, or on a site beside an interstitial Cu atom, at the interface: in this narrow cell it can travel through its periodic image, by a closed row of displaced atoms or by leaving a part of itself behind, which is no lone defect's route. Such forms, and the hops whose proposed paths do so, were set aside. ", "For Zr as an interstitial, or on a site beside an interstitial Cu atom, at the interface: its highest hop along [-101] moves 4 atoms at once, by 7.8 Å in all, in a cell only 9.1 Å wide, so its barrier may depend on that width.", "For Zr as an interstitial, or on a site beside an interstitial Cu atom, at the interface: its highest hop along [1-21] moves 4 atoms at once, by 7.8 Å in all, in a cell only 9.1 Å wide, so its barrier may depend on that width."]}, "run_times": ["search for forms and paths on the learned potential PET-MAD, 43 runs (107 to 161 atoms): 2 to 4,413 s each on 8 vCPUs (AMD EPYC, Intel Xeon).", "search for forms and paths on the learned potential PET-MAD, 3 runs (159 to 161 atoms): 2,292 to 7,319 s each on 16 vCPUs (AMD EPYC, Intel Xeon).", "force constants on the learned potential PET-MAD, from which DFT's optimiser starts, 32 runs (159 to 161 atoms): 49 to 478 s each on 8 vCPUs (AMD EPYC, Intel Xeon).", "r²SCAN relaxations of forms, paths and saddles in the DFT code, 50 runs (159 to 161 atoms): 9 to 352 s each on one H100.", "r²SCAN single point, with a search for lower electronic states, in the DFT code, 17 runs (108 to 161 atoms): 42 to 59 s each on one H100.", "PBEsol stresses of the perfect crystal, for its lattice, in the DFT code (1 atoms): 4 s on 16 vCPUs (AMD EPYC).", "PBEsol single point, with a search for lower electronic states, in the DFT code, 8 runs (108 to 161 atoms): 26 to 31 s each on one H100.", "RPBE stresses of the perfect crystal, for its lattice, in the DFT code (1 atoms): 5 s on 16 vCPUs (AMD EPYC).", "RPBE single point, with a search for lower electronic states, in the DFT code, 8 runs (108 to 161 atoms): 26 to 38 s each on one H100.", "r²SCAN single point, with a search for lower electronic states, in the DFT code (160 atoms): 44 s on one H200.", "PBEsol single point, with a search for lower electronic states, in the DFT code (160 atoms): 29 s on one H200.", "RPBE single point, with a search for lower electronic states, in the DFT code (160 atoms): 29 s on one H200.", "r²SCAN relaxations of forms, paths and saddles in the DFT code, 5 runs (107 to 108 atoms): 104 to 275 s each on 8 vCPUs (AMD EPYC, AMD EPYC 9755).", "r²SCAN single point, with a search for lower electronic states, in the DFT code, 5 runs (107 to 108 atoms): 446 to 922 s each on 16 vCPUs (AMD EPYC, AMD EPYC 9755, Intel Xeon).", "PBEsol single point, with a search for lower electronic states, in the DFT code, 3 runs (107 to 108 atoms): 253 to 455 s each on 16 vCPUs (AMD EPYC, Intel Xeon 6975P-C).", "RPBE single point, with a search for lower electronic states, in the DFT code, 3 runs (107 to 108 atoms): 441 to 510 s each on 16 vCPUs (AMD EPYC 9755, Intel Xeon 6975P-C)."]}